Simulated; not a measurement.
{"formula": "EuWO4", "space_group": "I4_1/a", "property": "relaxed structure and ground state", "method": {"name": "r²SCAN", "program": "dft", "spin_orbit_shift_from": {"band gap": "r²SCAN+SOC", "formation energy": "r²SCAN+SOC"}, "in_general": "The crystal is relaxed with density functional theory in a plane-wave PAW code, using r²SCAN, a meta-GGA functional, with spin. DFT starts from a learned potential's guess (PET-MAD or PET-OMat) where that lies near the starting structure, and from the starting structure too where the guess goes far. A few collinear magnetic orders are tried wherever a moment survives, and the relaxation keeps the starting symmetry unless such an order lowers it. All this is at 0 K, for perfectly ordered crystals, without zero-point energy, spin–orbit coupling, a Hubbard U or long-range dispersion forces.", "caveats": ["r²SCAN can make the volume of a compound of divalent Eu 5% too small. It also binds trivalent Eu too weakly, by about 0.6 eV for each Eu atom beyond its usual error, in our test against measurement."]}, "notes": ["r²SCAN can make the volume of a compound of divalent Eu 5% too small. It also binds trivalent Eu too weakly, by about 0.6 eV for each Eu atom beyond its usual error, in our test against measurement."], "caution": "Some of these results are doubtful; see the notes after them.", "values": {"volume_Å3_per_atom": 14.15, "density_g_per_cm3": 7.82, "formation_energy_eV_per_atom": -2.863, "cohesive_energy_eV_per_atom": 6.45, "band_gap_eV": 0.26, "least_direct_gap_eV": 0.26, "formation_energy_with_spin_orbit_eV_per_atom": -2.855, "band_gap_with_spin_orbit_eV": 0.14, "magnetic_order": "ferromagnetic", "net_spin_moment_μB_per_formula_unit": 7.0, "largest_atomic_spin_moment_μB": 6.66}, "structure": {"origin_choice": 2, "cell": {"a": 5.38, "c": 11.735}, "sites": [["Eu", "4a", 0, 0.25, 0.125], ["W", "4b", 0, 0.25, 0.625], ["O", "16f", 0.147, 0.012, 0.7085]], "relaxed_in": "r²SCAN", "starting_structure": "a calculated one from the Open Quantum Materials Database", "before_relaxation": {"space_group": "I4_1/a", "origin_choice": 2, "cell": {"a": 5.283, "c": 11.446}, "sites": [["Eu", "4a", 0, 0.25, 0.125], ["W", "4b", 0, 0.25, 0.625], ["O", "16f", 0.154, 0.0097, 0.7117]]}}, "notes_on_the_results": {"notes": ["Relaxed EuWO₄: space group I4_1/a, 12 atoms in the primitive cell, 14.15 Å³ per atom, 7.82 g/cm³", "Neighbours: Eu has 8 O (4 at 2.54 and 4 at 2.56 Å) [EuO₈ triangular dodecahedron]. W has 4 O at 1.80 Å [WO₄ tetrahedron, angles 107 to 114°]. O has 1 W at 1.80 Å and 2 Eu at 2.54 and 2.56 Å. The shortest Eu–W distance is 3.80 Å, Eu–Eu 3.98 Å and W–W 3.98 Å.", "Formation energy: −2.863 eV per atom, from distorted bcc Eu (space group Cmme, antiferromagnetic in r²SCAN), bcc W (space group Im-3m) and O₂ molecules.", "Magnetism: ferromagnetic, with a net moment of 7.00 μB per formula unit (μ₀M = 0.961 T). The moments within atomic spheres, whose radii are about 0.4 of each atom's shortest bond and so grow with it, are Eu 6.66, W 0.06 μB.", "This is the lowest state found from seven collinear starts. On the structure relaxed from parallel spins, rougher runs with fewer k-points give the states these energies in meV per Eu, by the share of Eu–Eu pairs that are opposed: parallel, 0; 1/4 at 3.98 Å, half at 5.38 Å and half at 6.69 Å, +4.3; half at 3.98 Å, none at 5.38 Å and half at 6.69 Å, +4.7; 1/4 at 3.98 Å, half at 5.38 Å and 3/4 at 6.69 Å, +5.3; all at 3.98 Å, none at 5.38 Å and all at 6.69 Å, +6.6. With the full k-points, and relaxed only where that promised a gain, the best other state of short period lies 4.7 meV per Eu higher. An order that turns over less often, as with two layers up and two down, or unevenly, as with one spin in four, lies closer to parallel spins, at +4.2 meV per Eu with the full k-points, but isn't counted as the best other state. The list leaves out further states, from +5.8 up.", "Band gap (r²SCAN): 0.26 eV, direct, at Γ. Both edges belong to the majority spin. The valence bands are as high at a point near k = (0.44, 0.51, 0.05), to within 0.01 eV. But r²SCAN puts europium's filled 4f states too high, so the real gap may be much wider. Here k is in the reciprocal axes of the conventional cell.", "Band gap in r²SCAN, with spin–orbit coupling: 0.14 eV, against 0.26 eV without it. The gaps alone don't show whether the coupling has inverted the bands.", "Spin moments in μB with the coupling (and without it, on the same k-mesh), started from the ground state's own along c: Eu 6.62 (6.66), net 6.97 (7.00) per formula unit. Orbital moments aren't counted.", "In r²SCAN the coupling raises the formation energy by 0.008 eV per atom, to −2.855."], "on_the_method": {"caveats": ["The valence bands are as high at a point near k = (0.44, 0.51, 0.05), to within 0.01 eV. But r²SCAN puts europium's filled 4f states too high, so the real gap may be much wider."]}}, "run_times": {"this_calculation": ["The learned potential PET-OMat, first guess at the structure, which DFT may not use (12 atoms): 13 s on 4 vCPUs (AMD EPYC).", "r²SCAN single point, 6 runs (12 atoms, spin-polarised): from 6 s (75 k-points, light settings) to 23 s (75 k-points) on 4 vCPUs, summing to 82 s.", "r²SCAN single point, 9 runs (spin-polarised): from 6 s (12 atoms, 256 k-points) to 80 s (48 atoms, 108 k-points) on 16 vCPUs (AMD EPYC), summing to 3.0 min.", "r²SCAN relaxation (12 atoms, 128 k-points, spin-polarised, 5 steps): 9 s on 16 vCPUs (AMD EPYC).", "r²SCAN single point with band energies, 2 runs (12 atoms, 432 k-points, spin-polarised): 8 s (bands at 18 k-points) and 12 s (bands at 126 k-points) on 16 vCPUs (AMD EPYC).", "r²SCAN+SOC single point with band energies, 2 runs (12 atoms, 75 k-points): 34 s (bands at 10 k-points) and 95 s (with a search for the band edges over many further k-points) on 16 vCPUs (AMD EPYC).", "Together these used 97 vCPU-minutes."]}}